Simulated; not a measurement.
{"formula": "AgZn3InS5", "space_group": "P1", "property": "point defect", "of": {"defect": "interstitial H"}, "method": {"name": "HSE06 supercell at one k-point, with the atoms held where r²SCAN left them after a search in PBEsol, and corrected for its size", "program": "VASP 6.6.1, with our DFT code for the band gap and the permittivities, and pydefect 0.10.1 for the correction", "known_error": "Hydrogen's levels were 0.09 eV from measured ones on average in eight semiconductors."}, "notes": ["Charges from +1 to −1 were calculated, in a supercell of 80 atoms whose images lie 12.2 Å apart. There, at one mean-value k-point, away from Γ, VASP relaxed twelve defect structures with PBEsol, and then, with r²SCAN, the best at each charge that the defect held. A relaxation stops, often at its first step in the second functional, once it is predicted to gain under 4 meV more in the first or 8 meV in the second, and that gain is counted. One that runs out of steps may have up to 50 meV left. The size correction (after Kumagai and Oba) uses a static permittivity of 8.7 to 9.1 by axis.", "Only its likeliest places were calculated, so a lower one may have been missed. Only the nearest neighbours are listed, so longer bonds may be left out.", "The remaining notes are on the crystal's structure and ground state.", "r²SCAN puts Cu's and Ag's filled d levels too high, so such a compound's gap is typically 0.6 to 1.1 eV too narrow, and can close."], "caution": "Some of these results are doubtful; see the notes after them.", "values": {"host_band_gap_eV": 2.41, "stable_charges": [1, -1], "transition_levels": [{"charges": "+1/-1", "above_valence_band_eV": 2.02, "below_conduction_band_eV": 0.38}]}, "structure": {"cell": {"a": 6.433, "b": 6.788, "c": 10.397, "alpha": 70.84, "beta": 89.95, "gamma": 89.91}, "sites": [["Ag", "1a", 0, 0, 0], ["Ag", "1a", 0.498, 0.5224, 0.6046], ["Zn", "1a", 0.0013, 0.1942, 0.5921], ["Zn", "1a", 0.4951, 0.9396, 0.7926], ["Zn", "1a", 0.4966, 0.3366, 0.0077], ["Zn", "1a", 0.496, 0.1272, 0.4069], ["Zn", "1a", 0.9893, 0.3921, 0.2111], ["Zn", "1a", 0.9945, 0.8012, 0.4052], ["In", "1a", 0.4966, 0.7371, 0.1987], ["In", "1a", 0.9962, 0.603, 0.803], ["S", "1a", 0.3585, 0.8151, 0.3969], ["S", "1a", 0.3602, 0.1768, 0.5982], ["S", "1a", 0.3605, 0.3867, 0.2072], ["S", "1a", 0.3802, 0.6019, 0.8181], ["S", "1a", 0.3932, 0.0177, 0.9891], ["S", "1a", 0.8579, 0.9498, 0.785], ["S", "1a", 0.8591, 0.3456, 0.0143], ["S", "1a", 0.8622, 0.1266, 0.4004], ["S", "1a", 0.8807, 0.7168, 0.2165], ["S", "1a", 0.8926, 0.5239, 0.596]], "relaxed_in": "r²SCAN", "starting_structure": "a calculated one from the Materials Project"}, "ground_state": {"method": "r²SCAN", "program": "our DFT code", "energy_above_hull_meV_per_atom": 15, "magnetic_order": "none"}, "notes_on_the_results": {"notes": ["VASP then ran HSE06 on three of the defect's structures and on the perfect cell, with the atoms held. Those are the states that were stable in r²SCAN or might become so, and the hybrid hasn't tested any other charge. The valence-band top is the perfect cell's highest level, moved by r²SCAN's step from its k-point to the true top, and the gap of 2.4 eV is HSE06's by our DFT code.", "As the Fermi level rises through the gap, the defect's charge goes from +1 to −1. (+1/−1) lies 2.02 eV above the valence-band top and 0.38 eV below the conduction-band bottom. It takes more than one electron at once (negative U), and there the charge 0 lies 0.35 eV higher by a hydrogen-like estimate.", "Counting from the valence-band top, the study from r²SCAN's energies, in the same gap, has (+1/−1) at 1.94 eV.", "At a charge of +1, it has 1 S at 1.37 Å, and one Ag atom has moved 0.7 Å away from it. At a charge of −1, it has 1 Zn at 1.84 Å and 1 In at 1.85 Å.", "HSE06 often makes so wide a gap too narrow, by a few tenths of an eV or, in the widest, by over 2 eV, so levels may lie further from one edge or both than is given, and one just inside the true gap may be missed."]}, "run_times": {"this_property": ["Our DFT code, r²SCAN single point (20 atoms, 24 k-points): 15 s on 4 vCPUs (AMD EPYC).", "Our DFT code, HSE06 single point (20 atoms, 24 k-points): 79 s on 32 vCPUs (AMD EPYC).", "Our DFT code, r²SCAN single point with band energies (20 atoms, 54 k-points, bands at 4 k-points): 31 s on 4 vCPUs (AMD EPYC).", "Our DFT code, r²SCAN DFPT Γ-point phonons, permittivity and Born charges with their ground state (20 atoms, 36 k-points, further k-points of its own for the field's response): 11 s on one H100 GPU.", "pydefect, finite-size charge corrections, 20 runs: 2 to 3 s each on 4 vCPUs (AMD EPYC), summing to 42 s.", "Its runs, timed or not, include those on the perfect crystal, and the semilocal search for the defect's structures."]}}